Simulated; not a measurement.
{"formula": "Zr2BrCl3", "space_group": "P-6m2", "property": "band gap under pressure", "method": {"name": "r²SCAN+rVV10, from cells of slightly less and more volume with the shape and atoms relaxed, at 0 K", "program": "dft", "known_error": "In our tests of r²SCAN on nine mostly stiff crystals without moments, the gap's dE/d ln V was on average 1.0 eV from the measured one and its dE/dP 7 meV per GPa, though a soft crystal's error per GPa can be many times that."}, "notes": ["Its molecules, chains or layers are only weakly bound to one another, so the modulus, and any slope per GPa, is rough."], "caution": "Some of these results are doubtful; see the notes after them.", "structure": {"cell": {"a": 3.426, "c": 26.33}, "sites": [["Zr", "1a", 0, 0, 0], ["Zr", "1b", 0, 0, 0.5], ["Zr", "2h", "1/3", "2/3", 0.2445], ["Br", "2h", "1/3", "2/3", 0.4288], ["Cl", "2g", 0, 0, 0.1801], ["Cl", "2g", 0, 0, 0.309], ["Cl", "2h", "1/3", "2/3", 0.0645]], "relaxed_in": "r²SCAN+rVV10", "starting_structure": "a calculated one from the Alexandria database"}, "values": {"gap_slope_with_pressure_meV_per_GPa": -19.1, "gap_slope_with_log_volume_eV": 0.61, "least_direct_gap_slope_with_log_volume_eV": -0.17, "hydrostatic_bulk_modulus_GPa": 31.8}, "ground_state": {"method": "r²SCAN+rVV10", "program": "dft", "energy_above_hull_meV_per_atom": 8, "band_gap_eV": 0.67, "magnetic_order": "none"}, "notes_on_the_results": {"notes": ["With 2% less and more volume (steps of 0.02 in ln V), and the shape and atoms relaxed, the pressure changes by +0.72 and −0.56 GPa, which is a bulk modulus of 31.8 GPa. Each 1% of volume changes a by 0.15% and c by 0.71%.", "The r²SCAN+rVV10 gap changes by −10 meV when squeezed and by +14 meV when stretched, so dE/d ln V is 0.61 eV and dE/dP is −19.1 meV per GPa.", "The least direct gap changes by +3 meV when squeezed and by −4 meV when stretched, so its dE/d ln V is −0.17 eV and its dE/dP is 5.2 meV per GPa.", "A slope of under 1 eV in the volume is within the method's error, so even its sign is unsure.", "The remaining notes are on the crystal's structure and ground state.", "The crystal's relaxation began in space group P3m1 with 12 atoms in the primitive cell, and ended within 0.03 Å of the higher symmetry of space group P-6m2.", "At its size, the gap in r²SCAN+rVV10 is typically 20 to 40% too narrow, by our tests, and can be under half the real one."]}, "run_times": {"this_property": ["r²SCAN+rVV10 relaxation in a fixed cell, 7 runs (12 atoms, 225 k-points): from 5 s (1 step) to 22 s (4 steps) on 16 vCPUs, summing to 86 s.", "r²SCAN+rVV10 single point with band energies, 3 runs (12 atoms, 144 k-points, bands at 29 k-points): 8 to 11 s each on 16 vCPUs (Intel Xeon), summing to 27 s.", "Together these used 30 vCPU-minutes."]}}